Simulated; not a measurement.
{"formula": "Cu2FeF6", "space_group": "P2_1/c", "property": "relaxed structure and formation energy", "method": {"name": "r²SCAN+U (U = 2.5 eV on Fe)", "program": "dft", "known_error": "On oxides and halides with a U in our tests, it missed measured formation enthalpies by 0.03 eV per atom and volumes by 1% on average. Its competing phases and elements may have used any of our builds. Put on one zero, their energies agreed within 0.13 meV per atom in nine of ten, but about one magnetic run in fifty ended in another state."}, "notes": ["A learned potential took the relaxation's first steps, and DFT finished it. No distortion of lower symmetry was looked for, except any that an order of spins or orbitals brings, so the crystal may be unstable against one.", "The hull is built from a list of measured and predicted phases of these elements, in the same method. Most of those were relaxed by a learned potential and then loosely by DFT, which in a few left the potential's cell as it was.", "The energies of the metals with a U, and of O₂, F₂ and Cl₂, each have a shift that is fitted to measured formation enthalpies.", "In our tests on fluorides of Cr and Co, the method favoured the metal's higher valence by about 0.2 eV per metal atom, which bears on the energy above the hull.", "A label such as F1 counts that element's sites, in the structure's order.", "The formation energy is relative to fcc Cu, Fe's fitted energy and F₂'s fitted energy.", "Our list of phases has no other structure of this formula, so none was compared.", "Its gap is called direct or indirect in the zone of the magnetic cell, which is 4 times as large as the crystal's primitive cell and folds its bands.", "r²SCAN+U can choose the wrong magnetic order, or give one to a crystal that really has none.", "With a U, an order of the d orbitals can distort a crystal far more than it really does."], "caution": "Some of these results are doubtful; see the notes after them.", "structure": {"cell": {"a": 5.726, "b": 4.566, "c": 10.133, "beta": 123.42}, "sites": [["Cu", "4e", 0.3225, 0.0026, 0.8209], ["Fe", "2a", 0, 0, 0], ["F", "4e", 0.0245, 0.7425, 0.1657], ["F", "4e", 0.318, 0.2483, 0.1711], ["F", "4e", 0.3373, 0.6898, 0.4992]], "relaxed_in": "r²SCAN+U (U = 2.5 eV on Fe)", "before_relaxation": {"source": "a calculated one from the Alexandria database", "space_group": "Pnnm", "cell": {"a": 4.891, "b": 5.666, "c": 8.68}, "sites": [["Cu", "4e", 0, 0, 0.1873], ["Fe", "2c", 0, 0.5, 0], ["F", "4g", 0.1743, 0.1802, 0], ["F", "8h", 0.2378, 0.6317, 0.1606]]}}, "values": {"formation_energy_eV_per_atom": -2.036, "energy_above_hull_meV_per_atom": 60, "band_gap_eV": 0.31, "gap_is_direct": true, "least_direct_gap_eV": 0.31, "density_g_per_cm3": 4.46, "volume_Å3_per_atom": 12.28, "magnetic_order": "antiferromagnetic", "kind_of_order_is_decided_in_this_method": false, "net_moment_μB_per_formula_unit": 0.0, "dimensions_of_bonding": 3, "is_polar": false, "nearest_neighbours_Å": {"Cu–F": 1.89, "Fe–F": 1.99}, "neighbours": {"Cu": "6 F (4 at 1.89 to 1.98 and 2 at 2.32 to 2.37 Å) [CuF₆ octahedron, uneven bonds, angles 77 to 100°]", "Fe": "6 F (2 at 1.99, 2 at 2.03 and 2 at 2.12 Å) [FeF₆ octahedron, angles 81 to 99°]", "F1": "2 Cu at 1.92 and 2.37 Å and 1 Fe at 1.99 Å", "F2": "2 Cu at 1.89 and 2.32 Å and 1 Fe at 2.03 Å", "F3": "2 Cu at 1.97 and 1.98 Å and 1 Fe at 2.12 Å"}, "shortest_distances_of_other_pairs_Å": {"Cu–Cu": 3.03, "Cu–Fe": 3.22}, "lowest_mixture_of_other_formulas": [{"formula": "CuF2", "space_group": "P2_1/c", "share_of_atoms": 0.5, "formation_energy_eV_per_atom": -1.847, "structure_is_from": "the Materials Project"}, {"formula": "FeF3", "space_group": "R-3c", "share_of_atoms": 0.444, "formation_energy_eV_per_atom": -2.638, "structure_is_from": "the Materials Project"}, {"formula": "Cu", "share_of_atoms": 0.056}], "energy_above_that_mixture_meV_per_atom": 60}, "notes_on_the_results": {"notes": ["The crystal's relaxation began in space group Pnnm with 18 atoms in the primitive cell, and didn't keep that symmetry.", "Through its 6 F, Cu shares edges with 1 Cu and 2 Fe, and corners with 4 Cu (Cu–F–Cu 129 to 131°) and 2 Fe. Through its 6 F, Fe shares edges with 4 Cu, and corners with 4 Cu.", "The magnetic order is undecided, since the lowest states are too close to rank with confidence.", "The gap depends on the order: in r²SCAN+U and on the same k-points, another state, with a net moment of 6.0 μB per formula unit, has a gap that is 0.07 eV narrower.", "Occupations of the d shells' natural orbitals, out of 1 for each spin, with U = 2.5 eV on Fe: Fe, majority 1.00 × 4, 0.99 and minority 0.82, 0.11, 0.08, 0.04, 0.03.", "The electrons with a U may settle in several states, and this is the lowest that a search found in this cell. The orbitals with a U have less symmetry than the starting structure, and the atoms were free to follow.", "The crystal has moments on Cu, which has no U, and in our tests on such compounds the gap in r²SCAN+U was typically a third of HSE06's."]}, "run_times": {"relaxation_and_ground_state": ["The learned potential PET-OMat, first guess at the structure, which DFT may not use (18 atoms): 9 s on 4 vCPUs (AMD EPYC).", "r²SCAN+U single point, 7 runs (18 atoms): from 15 s (80 k-points, light settings) to 32 s (48 k-points, spin-polarised) on 4 vCPUs (AMD EPYC), summing to 2.5 min.", "r²SCAN+U single point, 5 runs (spin-polarised): from 19 s (72 atoms, 8 k-points, light settings) to 4.1 min (72 atoms, 64 k-points) on 16 vCPUs, summing to 8.8 min.", "r²SCAN+U search for the lowest filling of the orbitals, 2 runs (18 atoms, spin-polarised, light settings): 2.8 min (12 k-points) and 7.1 min (18 k-points) on 4 vCPUs (AMD EPYC).", "r²SCAN+U search for the lowest filling of the orbitals (72 atoms, 6 k-points, spin-polarised, light settings): 2.2 min on 16 vCPUs (Intel Xeon).", "r²SCAN+U relaxation, 7 runs (spin-polarised): from 29 s (18 atoms, 80 k-points, 7 steps) to 18 min (36 atoms, 128 k-points, 12 steps) on 16 vCPUs (AMD EPYC), summing to 36 min.", "r²SCAN+U relaxation, 6 runs (spin-polarised): from 47 s (18 atoms, 80 k-points, 2 steps) to 34 min (72 atoms, 24 k-points, 10 steps) on 16 vCPUs (AMD EPYC), summing to 1.7 h.", "r²SCAN+U relaxation (36 atoms, 96 k-points, spin-polarised, 8 steps): 15 min on 32 vCPUs (AMD EPYC).", "r²SCAN+U single point, 21 runs (spin-polarised): from 24 s (18 atoms, 128 k-points, light settings) to 33 min (72 atoms, 64 k-points) on 16 vCPUs (AMD EPYC), summing to 1.9 h.", "r²SCAN+U single point, 2 runs (18 atoms, spin-polarised, light settings): 54 s (80 k-points) and 55 s (96 k-points) on 4 vCPUs (AMD EPYC).", "r²SCAN+U single point, 2 runs (72 atoms, 32 k-points, spin-polarised, light settings): 8.9 to 39 min each on 32 vCPUs.", "r²SCAN+U relaxation, with its SCF unconverged, 2 runs (spin-polarised): 3.0 min (18 atoms, 180 k-points) and 8.2 min (36 atoms, 96 k-points, 2 steps) on 16 vCPUs (AMD EPYC).", "r²SCAN+U single point, with its SCF unconverged (72 atoms, 32 k-points, spin-polarised, light settings): 25 min on 16 vCPUs (AMD EPYC).", "r²SCAN+U single point with band energies, 2 runs (72 atoms, 64 k-points, spin-polarised): 2.6 min (bands at 25 k-points) and 4.1 min (bands at 69 k-points) on 16 vCPUs (AMD EPYC).", "Together these used 116 vCPU-hours."]}}